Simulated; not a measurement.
{"formula": "SnTaO3", "space_group": "C2", "property": "point defect", "of": {"defect": "C on O's site", "site": ["O", "4c", 0.1436, 0.0267, 0.3299]}, "method": {"name": "r²SCAN supercell at one k-point, searched from several starting structures in PBEsol, corrected for its size, and set against HSE06's band edges", "program": "VASP 6.6.1, with our DFT code for the band edges and the permittivity, and pydefect 0.10.1 for the correction", "known_error": "Twenty-four acceptors' levels were 0.26 eV from measured ones on average, and mostly too deep; formation energies were 0.5 eV off for Schottky and Frenkel pairs, nearly all in halides, and a like calculation of neutral oxygen vacancies was 0.8 eV off; those tests had no host whose gap r²SCAN closes."}, "notes": ["The values leave out spin–orbit coupling."], "caution": "Some of these results are doubtful; see the notes after them.", "structure": {"cell": {"a": 5.303, "b": 9.185, "c": 7.049, "beta": 103.35}, "sites": [["Sn", "2a", 0, 0, 0], ["Sn", "2a", 0, 0.3326, 0], ["Ta", "2b", 0, 0.1632, 0.5], ["Ta", "2b", 0, 0.5016, 0.5], ["O", "4c", 0.0486, 0.3298, 0.3336], ["O", "4c", 0.1436, 0.0267, 0.3299], ["O", "4c", 0.1517, 0.6284, 0.3395]], "relaxed_in": "r²SCAN", "starting_structure": "a calculated one from the Alexandria database"}, "values": {"stable_charges": [2, 1, 0], "transition_levels": [{"charges": "+2/+1", "above_valence_band_eV": 0.06, "below_conduction_band_eV": 0.0, "kind": "shallow donor"}, {"charges": "+1/0", "above_valence_band_eV": 0.06, "below_conduction_band_eV": 0.0, "kind": "shallow donor"}], "formation_energy_with_fermi_level_at_valence_band_top_eV": {"+2": 3.69, "+1": 3.75, "0": 3.81}, "formation_energy_with_fermi_level_in_mid_gap_eV": 3.75, "growth_for_these_energies": {"favours_the_defect": "most", "chemical_potentials_from_elements_at_0_K_eV": {"C": 0.0, "O": -3.06}, "in_equilibrium_with": ["the phases into which the crystal would decompose, in its place", "elemental C", "elemental Sn", "solid SnTa₂O₆ from the Materials Project", "solid Ta₂O₅ (structure by analogy)"]}}, "ground_state": {"method": "r²SCAN", "program": "our DFT code", "energy_above_hull_meV_per_atom": 108, "magnetic_order": "none"}, "notes_on_the_results": {"notes": ["Charges from +2 to −2 were calculated, in a supercell of 60 atoms whose images lie 9.7 Å apart. There, at one mean-value k-point, away from Γ, VASP relaxed 18 defect structures with PBEsol, and then, with r²SCAN, the best at each charge that the defect held. A relaxation stops, often at its first step in the second functional, once it is predicted to gain under 4 meV more in the first or 8 meV in the second, and that gain is counted. One that runs out of steps may have up to 50 meV left. The size correction (after Kumagai and Oba) uses a static permittivity of 34 to 53 by axis, from our DFT code's perturbation theory with r²SCAN. That functional gives this crystal next to no gap, so the permittivity is a rough one, from a coarse k-mesh that avoids the points of high symmetry. Of three sites it is on the one that is lowest at a charge of −2, by 0.08 and 0.54 eV in PBEsol. Its other charges were started only there, and on another site its levels may differ.", "Aligned by the mean electrostatic potential, HSE06's valence-band top lies 0.12 eV below r²SCAN's, and its conduction-band bottom 0.08 eV below r²SCAN's, whose gap is 0.02 eV with the supercell's settings. Since its bands meet or nearly do, r²SCAN's edges needn't be the same states as HSE06's, so whatever rests on them is rough. Unless it is said below, a deep level stays put while those edges move, so its depth changes by that edge's shift.", "The level (+2/+1) is shallow: no deeper state of its electron was found by a search that began in PBEsol, and a hydrogen-like model with a calculated band mass of 0.11 free-electron masses binds it by under 0.01 eV. The level (+1/0) is shallow: no deeper state of its electron was found by a search that began in PBEsol, and a hydrogen-like model with a calculated band mass of 0.11 free-electron masses binds it by under 0.01 eV.", "At a charge of +2, it has 2 Sn at 2.06 to 2.25 Å and 2 Ta at 2.26 to 2.39 Å, where O had 2 Ta at 2.00 Å and 1 Sn at 2.29 Å, and lies 1.2 Å off the site, and one Sn atom has moved 1.1 Å away from the defect's site.", "At a charge of 0 it or the atoms near it can rearrange, but the best such structure that was found misses being stable by 0.04 eV where it comes nearest: it has 2 Ta at 1.99 to 2.03 Å and 1 Sn at 2.08 Å, where O had 2 Ta at 2.00 Å and 1 Sn at 2.29 Å, and lies 0.4 Å off the site, and one Sn atom has moved 1.2 Å away from the defect's site.", "These energies put the crystal 108 meV per atom above its competing phases of other formulas, so it is taken as level with them, which narrows the chemical potentials' range or fixes them.", "With the Fermi level at the valence-band top, the formation energy is 5.37 eV at a charge of −2. By these runs that charge is never stable, and in a larger cell the defect may not keep it.", "O₂ is taken as no richer than at 1000 K and 1 bar, and all else is at 0 K. No growth is in equilibrium with so unstable a crystal. Its own atoms' chemical potentials are on average 0.11 eV higher than those that are used, and one element's may be many times that, which would shift the formation energies, but not the levels.", "The level (+2/+1) lies so near the valence-band top that the charge +2 may not be stable. The level (+1/0) lies so near the valence-band top that the charge +1 may not be stable. With so narrow a gap in r²SCAN the bands are far from parabolic, so the band mass is rough, and so is a shallow level's depth. Only the nearest neighbours are listed, so longer bonds may be left out.", "The remaining notes are on the crystal's structure and ground state.", "The ground state's bands, in r²SCAN, touch or overlap only slightly, and that functional can close a real gap."]}, "run_times": {"this_property": ["Our DFT code, r²SCAN single point (10 atoms, 75 k-points): 5 s on 4 vCPUs (AMD EPYC 9R45).", "Our DFT code, HSE06 single point with band energies, 6 runs (10 atoms, 80 k-points): from 72 s (bands at 1 k-point) to 3.9 min (bands at 10 k-points) on 16 vCPUs, summing to 16 min.", "Our DFT code, HSE06 single point (10 atoms, 80 k-points): 64 s on 16 vCPUs (AMD EPYC).", "Our DFT code, r²SCAN single point with band energies (10 atoms, 147 k-points, bands at 4 k-points): 10 s on 4 vCPUs (AMD EPYC).", "Our DFT code, r²SCAN DFPT permittivity and Born charges with their ground state (10 atoms, 45 k-points): 6.4 min on 4 vCPUs (Intel Xeon 6975P-C).", "Our DFT code, r²SCAN DFPT Γ-point phonons with their ground state (10 atoms, 45 k-points): 38 min on 4 vCPUs (Intel Xeon Platinum 8488C).", "pydefect, finite-size charge corrections, 19 runs: 2 to 4 s each on 4 vCPUs, summing to 54 s.", "Its runs, timed or not, include those on the perfect crystal, and any on an element, but not those behind its hull of competing phases."]}}